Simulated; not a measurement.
{"formula": "BaAg2PdF6", "space_group": "C2/m", "property": "point defect", "of": {"defect": "K on Ba's site"}, "method": {"name": "HSE06 supercell at one k-point, with the atoms held where r²SCAN left them after a search in PBEsol, and corrected for its size", "program": "VASP 6.6.1, with our DFT code for the band gap and the permittivities, and pydefect 0.10.1 for the correction"}, "notes": ["Charges from +1 to −1 were calculated, in a supercell of 60 atoms whose images lie 9.9 Å apart. There, at one mean-value k-point, away from Γ, VASP relaxed eight defect structures with PBEsol, and then, with r²SCAN, the best at each charge that the defect held. A relaxation stops, often at its first step in the second functional, once it is predicted to gain under 4 meV more in the first or 8 meV in the second, and that gain is counted. One that runs out of steps may have up to 50 meV left. The size correction (after Kumagai and Oba) uses a static permittivity of 6.7 to 9.4 by axis.", "The remaining notes are on the crystal's structure and ground state.", "r²SCAN puts Cu's and Ag's filled d levels too high, so such a compound's gap is typically 1 to 2 eV too narrow, and can close."], "caution": "Some of these results are doubtful; see the notes after them.", "structure": {"cell": {"a": 9.145, "b": 5.772, "c": 6.689, "beta": 114.13}, "sites": [["Ag", "4i", 0.213, 0, 0.6998], ["Ba", "2a", 0, 0, 0], ["Pd", "2d", 0, 0.5, 0.5], ["F", "4e", 0.25, 0.25, 0], ["F", "8j", 0.0815, 0.2552, 0.3659]], "relaxed_in": "r²SCAN", "starting_structure": "a calculated one from the Alexandria database"}, "values": {"stable_charges": null, "transition_levels": null}, "ground_state": {"method": "r²SCAN", "program": "our DFT code", "energy_above_hull_meV_per_atom": 66, "magnetic_order": "none"}, "notes_on_the_results": {"notes": ["VASP then ran HSE06 on two of the defect's structures and on the perfect cell, with the atoms held. Those are the states that were stable in r²SCAN or might become so, and the hybrid hasn't tested any other charge. The valence-band top is the perfect cell's highest level, moved by r²SCAN's step from its k-point to the true top, and the gap of 3.3 eV is HSE06's by our DFT code.", "Its levels in HSE06 aren't settled, since not every run finished soundly.", "Counting from the valence-band top, the study from r²SCAN's energies, in the same gap, has (0/−1) at 1.20 eV.", "These further numbers aren't settled. HSE06 has only a state at a charge of −1, and so no level."], "on_the_method": {"known_error": "Only two deep acceptors' levels were checked, which were 0.06 and 0.13 eV deeper than measured."}}, "run_times": {"this_property": ["Our DFT code, r²SCAN single point (10 atoms, 60 k-points): 12 s on 4 vCPUs (Intel Xeon).", "Our DFT code, HSE06 single point with band energies (10 atoms, 60 k-points, bands at 3 k-points): 2.1 min on 16 vCPUs (Intel Xeon).", "Our DFT code, r²SCAN single point with band energies (10 atoms, 144 k-points, bands at 4 k-points): 13 s on 4 vCPUs (Intel Xeon).", "Our DFT code, r²SCAN DFPT Γ-point phonons, permittivity and Born charges with their ground state (10 atoms, 96 k-points, further k-points of its own for the field's response): 77 s on 16 vCPUs (Intel Xeon).", "pydefect, finite-size charge corrections, 18 runs: 2 to 4 s each on 4 vCPUs, summing to 45 s.", "Its runs, timed or not, include those on the perfect crystal, and the semilocal search for the defect's structures."]}}